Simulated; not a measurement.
{"subject": "A step of wet etching: the Si–O bond of Si(OH)₃–OB(OH)₂, attacked in water by H₃PO₄, with 3 further water molecules", "context": "The cluster is a free molecule that stands for one site of borosilicate glass, with no lattice to hold it. The etchant is met in hot phosphoric acid. Clusters and etchants are crossed systematically, so this needn't be a workable etch, and one step's rate isn't a film's etch rate.", "cluster_smiles": "OB(O)[O:2][Si:1](O)(O)O", "etchant_smiles": "[OH:3]P(O)(O)=O", "numbered_atoms": "1 is the centre, 2 leaves it, and 3 or an atom like it attacks. Protons on N, O, S and halogens are free to move, so the names are of the starting forms.", "total_charge": 0, "method": {"search": "A learned potential (OrbMol-v2), with a correction for the solvent that we fitted to DFT, searched at random for the complexes, intermediates and saddles, with protons passing directly or by way of the other molecules. It kept only paths on which the named etchant breaks the named bond, though a water may bind the centre too, and which leave the cluster's other bonds whole. So an attack by another of the molecules, on another bond or on a capping group may be faster. Most of that search ran on a quicker network that we taught to copy the potential, which then refined the lowest. All structures are closed shells, so no path by way of radicals, or of the solid's own electrons and holes, was searched.", "structures_and_vibrations": "B3LYP-D4 in PySCF, in a C-PCM continuum of water with SMD's radii (but at least 2 Å for metals), then converged the lowest candidates, followed each saddle downhill to both its ends by relaxations in short steps, and gave the vibrations, by differences of its forces. Its basis is def2-SVP on H to F, and def2-TZVP on heavier atoms without the main groups' f functions, with diffuse functions on N, chalcogens and halogens. Every structure, vibration and energy here is from DFT or beyond. ", "energies": "Final energies are single points by PySCF, in the def2-TZVPD basis with density fitting, in SMD's continuum of water at 25 °C, with SMD18's radii for Br and I and at least 2 Å for each metal. Elements past Kr have def2's scalar-relativistic core potentials, and there is no other relativity, no spin–orbit coupling and no counterpoise correction. The second continuum is C-PCM, with 1.2 times the van der Waals radii (1.32 Å for H, and at least 2.4 Å for metals) and no surface tensions. The values in a vacuum are on the same structures. There most ions with two or more negative charges don't bind their last electrons, which only the basis holds in. CCSD(T) is a composite estimate of its basis limit in a vacuum, with ωB97M-V's solvation energy added: Hartree–Fock in quadruple zeta, MP2's correlation extrapolated from triple and quadruple zeta (both by PySCF), and Psi4's DLPNO-CCSD(T) less its local MP2 in triple zeta, with its normal cut-offs, but for a tight one on pairs and looser ones on triples. The bases are jun-cc-pV(n+d)Z for H, B to F and Al to Cl, cc-pwCVnZ for the d block, and aug-cc-pwCVnZ less its highest diffuse shell for the heavier p block, with core potentials from Cu on. The d block's outer cores and the heavier p block's d shells are correlated, and other cores are frozen. On 14 small reactions of ours, the local approximation was 0.014 eV (0.6% of their mean size) from canonical CCSD(T) on average, and at most 0.04 eV (3%), and bound every complex a little too weakly.", "charges_and_bond_orders": "Charges, Wiberg's bond orders (both in intrinsic atomic orbitals) and frontier levels are ωB97M-V's in SMD. Atoms are numbered by their lines in that point's own structure, and angles are in degrees.", "free_energies": "A free energy adds to each method's energy the zero-point and thermal terms of a rigid rotor and harmonic oscillator, with Grimme's free-rotor entropy for soft modes, at 1 mol/L. Each state is the lowest arrangement that was found for it, with no symmetry number or entropy of conformers, so values are for one bond. Changes of conformer and of hydrogen bonds, the moves of protons away from an intermediate's centre or within the reactants' and products' complexes, and a metal's uptake of water are all taken to be fast.", "barriers_and_rates": "The barrier is the largest rise in free energy along the path, from the separate reactants, their complex, or any intermediate that is reached before that rise's top. B3LYP-D4, with estimated thermal terms, judges which minima off the path are so reached. But where such a minimum seemed deep enough to raise the barrier, and its way in lay within about 30 kJ/mol of that top, ωB97M-V at 25 °C settles it for all methods. Every method's barrier is along the path that is lowest by ωB97M-V, which needn't be its own lowest. Rates are Eyring's, with no tunnelling or recrossing. The continuum is that of pure water at 25 °C at every temperature, which is a rough stand-in for a hot or concentrated bath, and its own entropy is counted in the energy. Bringing molecules together costs a gas's entropy here, so a barrier from the separate reactants probably grows too fast with temperature, by roughly 15 kJ/mol in 100 K, and these rates give no reliable activation energy."}, "known_errors": "These calculations missed their check against measurements, in every method. On 31 measured rates of molecules in water, ωB97M-V's barriers are 13 kJ/mol (17%) off on average, which is over a hundredfold in rate. It orders 49 of 53 clearly different pairs of molecules' rates rightly, but its differences are about as far off as the measured ones are large. Against 19 etch rates of Si, Ge and their compounds, each taken as one site's barrier, it's 27 kJ/mol (30%) off, and orders only 16 of 21 clear pairs rightly, so it doesn't predict selectivities. Its 22 activation energies are 30 kJ/mol (51%) too low on average. No molecule tested an oxidation, fluoride's attack on Si, or any bond of Si or Ge but Si–O, and nothing tested HfO₂, ZrO₂, a low-k film or any III–V compound but AlN. For Si–O bonds, ωB97M-V's barriers are 13 kJ/mol (19%) too high on average for four methylsiloxanes with H₃O⁺ and OH⁻, but 30 (30%) too low against six etch rates of silica. In our own tests, three new searches in place of the one, with an earlier and less thorough way of following them up, moved 102 barriers by 4 kJ/mol (6%) on average, 13 of them by over 10, and by at most 26. Converging and vibrating the structures again in a triple-zeta basis on every atom moved 21 smaller cases' barriers by 1.2 kJ/mol (1.4%) on average, and by at most 4. The forces leave out the grid's response. Adding it, on a finer grid, moved 34 structures' free energies by 0.3 kJ/mol on average (0.4% of a typical barrier), and by at most 3.", "separate_reactants": {"about": "The zero of every level is the cluster alone at 1 mol/L, and the etchant together with its waters at 1 mol/L, each in the continuum.", "cluster": {"centre": "Si5", "centre's_charge": 1.98, "centre's_neighbours": [{"atoms": "Si5–O4", "group": "O(B), which leaves", "length_ang": 1.634, "bond_order": 0.67, "charge": -0.89, "hydrogen_bonds_accepted": 0}, {"atoms": "Si5–O6", "group": "OH", "length_ang": 1.635, "bond_order": 0.75, "charge": -0.91, "hydrogen_bonds_accepted": 0, "angle_from_the_leaving_atom": 105}, {"atoms": "Si5–O7", "group": "OH", "length_ang": 1.631, "bond_order": 0.76, "charge": -0.91, "hydrogen_bonds_accepted": 0, "angle_from_the_leaving_atom": 113}, {"atoms": "Si5–O8", "group": "OH", "length_ang": 1.629, "bond_order": 0.76, "charge": -0.91, "hydrogen_bonds_accepted": 0, "angle_from_the_leaving_atom": 109}], "highest_filled_eV": -11.565, "lowest_empty_eV": 0.49}, "etchant_with_its_waters": {"molecules": "H₃PO₄ + 3 H₂O", "highest_filled_eV": -11.023, "imaginary_modes_counted_as_real_per_cm": ["14i"]}}, "mechanism": "associative: the centre takes a new group, and the bond breaks afterwards", "lowest_path_found": [{"point": "the reactants' complex", "molecules": "BSiH₅O₆ + H₃PO₄ + 3 H₂O", "free_energy_at_25_C_kJ_per_mol": {"ωB97M-V": 8.3, "PBE0-D3(BJ)": -1.3, "r²SCAN-D4": -2.6, "LC-ωPBE-D3(BJ)": 7.5, "ωB97M-V in C-PCM": 1.1}, "energy_without_thermal_terms_by_ωB97M-V_kJ_per_mol": -60.7, "centre": "Si5", "centre's_charge": 1.96, "centre's_neighbours": [{"atoms": "Si5–O4", "group": "O(B), which leaves", "length_ang": 1.627, "bond_order": 0.69, "charge": -0.87, "hydrogen_bonds_accepted": 0}, {"atoms": "Si5–O6", "group": "OH", "length_ang": 1.63, "bond_order": 0.77, "charge": -0.93, "hydrogen_bonds_accepted": 0, "angle_from_the_leaving_atom": 112}, {"atoms": "Si5–O7", "group": "OH", "length_ang": 1.639, "bond_order": 0.72, "charge": -0.89, "hydrogen_bonds_accepted": 1, "angle_from_the_leaving_atom": 105}, {"atoms": "Si5–O8", "group": "OH", "length_ang": 1.628, "bond_order": 0.77, "charge": -0.91, "hydrogen_bonds_accepted": 0, "angle_from_the_leaving_atom": 110}]}, {"point": "saddle 1", "what": "Between the two ends of its descents, Si5–O13 forms.", "unstable_mode_per_cm": "146i", "that_mode_mostly_changes": ["Si5–O13"], "free_energy_at_25_C_kJ_per_mol": {"ωB97M-V": 44.7, "PBE0-D3(BJ)": 42.1, "r²SCAN-D4": 38.7, "LC-ωPBE-D3(BJ)": 46.4, "ωB97M-V in C-PCM": 34.1}, "energy_without_thermal_terms_by_ωB97M-V_kJ_per_mol": -23.5, "centre": "Si5", "centre's_charge": 1.92, "centre's_neighbours": [{"atoms": "Si5–O4", "group": "O(B), which leaves", "length_ang": 1.671, "bond_order": 0.63, "charge": -0.88, "hydrogen_bonds_accepted": 0}, {"atoms": "Si5–O6", "group": "OH", "length_ang": 1.643, "bond_order": 0.74, "charge": -0.88, "hydrogen_bonds_accepted": 1, "angle_from_the_leaving_atom": 99}, {"atoms": "Si5–O7", "group": "OH", "length_ang": 1.652, "bond_order": 0.72, "charge": -0.86, "hydrogen_bonds_accepted": 1, "angle_from_the_leaving_atom": 100}, {"atoms": "Si5–O8", "group": "OH", "length_ang": 1.67, "bond_order": 0.67, "charge": -0.85, "hydrogen_bonds_accepted": 2, "angle_from_the_leaving_atom": 100}, {"atoms": "Si5–O13", "group": "O(P)", "length_ang": 2.275, "bond_order": 0.22, "charge": -1.01, "hydrogen_bonds_accepted": 0, "angle_from_the_leaving_atom": 178}]}, {"point": "intermediate 1", "what": "an adduct", "molecules": "BSiH₈PO₁₀ + 3 H₂O", "free_energy_at_25_C_kJ_per_mol": {"ωB97M-V": 41.6, "PBE0-D3(BJ)": 34.7, "r²SCAN-D4": 31.5, "LC-ωPBE-D3(BJ)": 38.5, "ωB97M-V in C-PCM": 30.2}, "energy_without_thermal_terms_by_ωB97M-V_kJ_per_mol": -30.9, "centre": "Si5", "centre's_charge": 1.89, "centre's_neighbours": [{"atoms": "Si5–O4", "group": "O(B), which leaves", "length_ang": 1.723, "bond_order": 0.57, "charge": -0.88, "hydrogen_bonds_accepted": 0}, {"atoms": "Si5–O6", "group": "OH", "length_ang": 1.667, "bond_order": 0.7, "charge": -0.88, "hydrogen_bonds_accepted": 1, "angle_from_the_leaving_atom": 94}, {"atoms": "Si5–O7", "group": "OH", "length_ang": 1.675, "bond_order": 0.69, "charge": -0.86, "hydrogen_bonds_accepted": 1, "angle_from_the_leaving_atom": 93}, {"atoms": "Si5–O8", "group": "OH", "length_ang": 1.697, "bond_order": 0.64, "charge": -0.85, "hydrogen_bonds_accepted": 2, "angle_from_the_leaving_atom": 93}, {"atoms": "Si5–O13", "group": "O(P)", "length_ang": 1.877, "bond_order": 0.43, "charge": -0.97, "hydrogen_bonds_accepted": 0, "angle_from_the_leaving_atom": 179}], "imaginary_modes_counted_as_real_per_cm": ["22i"]}, {"point": "saddle 2", "what": "Between the two ends of its descents, Si5–O4 breaks and H30 moves from O16 to O4.", "unstable_mode_per_cm": "529i", "that_mode_mostly_changes": ["O16–H30", "O4–H30"], "free_energy_at_25_C_kJ_per_mol": {"ωB97M-V": 62.3, "PBE0-D3(BJ)": 56.4, "r²SCAN-D4": 51.1, "LC-ωPBE-D3(BJ)": 59.6, "ωB97M-V in C-PCM": 56.3}, "energy_without_thermal_terms_by_ωB97M-V_kJ_per_mol": -7.3, "centre": "Si5", "centre's_charge": 1.89, "centre's_neighbours": [{"atoms": "Si5–O4", "group": "OH(B), which leaves", "length_ang": 1.911, "bond_order": 0.4, "charge": -0.76, "hydrogen_bonds_accepted": 0}, {"atoms": "Si5–O6", "group": "OH", "length_ang": 1.668, "bond_order": 0.7, "charge": -0.88, "hydrogen_bonds_accepted": 1, "angle_from_the_leaving_atom": 86}, {"atoms": "Si5–O7", "group": "OH", "length_ang": 1.659, "bond_order": 0.74, "charge": -0.9, "hydrogen_bonds_accepted": 0, "angle_from_the_leaving_atom": 89}, {"atoms": "Si5–O8", "group": "OH", "length_ang": 1.74, "bond_order": 0.59, "charge": -0.9, "hydrogen_bonds_accepted": 1, "angle_from_the_leaving_atom": 177}, {"atoms": "Si5–O13", "group": "O(P)", "length_ang": 1.694, "bond_order": 0.6, "charge": -0.98, "hydrogen_bonds_accepted": 0, "angle_from_the_leaving_atom": 84}], "other_changing_bonds": [{"atoms": "O4–H30", "length_ang": 1.175, "bond_order": 0.43}, {"atoms": "O16–H30", "length_ang": 1.246, "bond_order": 0.39}]}, {"point": "the products' complex", "molecules": "SiH₅PO₇ + BH₃O₃ + 3 H₂O", "free_energy_at_25_C_kJ_per_mol": {"ωB97M-V": 18.4, "PBE0-D3(BJ)": 10.1, "r²SCAN-D4": 9.3, "LC-ωPBE-D3(BJ)": 19.1, "ωB97M-V in C-PCM": 23.2}, "energy_without_thermal_terms_by_ωB97M-V_kJ_per_mol": -59.5, "centre": "Si5", "centre's_charge": 1.96, "centre's_neighbours": [{"atoms": "Si5–O4", "group": "OH(B), which leaves", "length_ang": 3.876, "bond_order": 0, "charge": -0.75, "hydrogen_bonds_accepted": 1}, {"atoms": "Si5–O6", "group": "OH", "length_ang": 1.625, "bond_order": 0.78, "charge": -0.91, "hydrogen_bonds_accepted": 0}, {"atoms": "Si5–O7", "group": "OH", "length_ang": 1.622, "bond_order": 0.78, "charge": -0.91, "hydrogen_bonds_accepted": 0}, {"atoms": "Si5–O8", "group": "OH", "length_ang": 1.621, "bond_order": 0.77, "charge": -0.92, "hydrogen_bonds_accepted": 1}, {"atoms": "Si5–O12", "group": "O(P)", "length_ang": 1.664, "bond_order": 0.64, "charge": -0.98, "hydrogen_bonds_accepted": 0}]}], "barrier": {"at_25_C_kJ_per_mol": {"ωB97M-V": 62.3, "PBE0-D3(BJ)": 57.7, "r²SCAN-D4": 53.7, "LC-ωPBE-D3(BJ)": 59.6, "ωB97M-V in C-PCM": 56.3}, "range_over_the_methods_kJ_per_mol": 8.6, "that_range_as_percent_of_ωB97M-V's_barrier": 14, "by_ωB97M-V_it_runs": "from the separate reactants to saddle 2", "its_parts_by_ωB97M-V_kJ_per_mol": {"energy_in_a_vacuum": -94.8, "the_continuum": 87.5, "zero_point_energy": 6.5, "thermal_enthalpy": -6.0, "minus_T_times_entropy": 69.0}, "the_same_rise_by_the_structures'_B3LYP-D4_kJ_per_mol": 58.2}, "rates": [{"celsius": 25, "barrier_by_ωB97M-V_kJ_per_mol": 62.3, "log10_of_the_rate_per_second_with_1_mol_per_L_of_etchant": {"ωB97M-V": 1.9, "PBE0-D3(BJ)": 2.7, "r²SCAN-D4": 3.4, "LC-ωPBE-D3(BJ)": 2.4, "ωB97M-V in C-PCM": 2.9}, "log10_of_the_dilute_rate_constant_from_the_separate_reactants_by_ωB97M-V_L_per_mol_s": 1.9}, {"celsius": 80, "barrier_by_ωB97M-V_kJ_per_mol": 74.8, "log10_of_the_rate_per_second_with_1_mol_per_L_of_etchant": {"ωB97M-V": 1.8, "PBE0-D3(BJ)": 2.7, "r²SCAN-D4": 3.5, "LC-ωPBE-D3(BJ)": 2.2, "ωB97M-V in C-PCM": 2.7}}, {"celsius": 160, "barrier_by_ωB97M-V_kJ_per_mol": 93.1, "log10_of_the_rate_per_second_with_1_mol_per_L_of_etchant": {"ωB97M-V": 1.7, "PBE0-D3(BJ)": 2.4, "r²SCAN-D4": 3.1, "LC-ωPBE-D3(BJ)": 2.1, "ωB97M-V in C-PCM": 2.5}}], "net_reaction": {"about": "That bond's reaction with the neutral reagent, between separate molecules in the continuum with no explicit water, each at 1 mol/L but for water, which is pure. Against eight measured equilibria, ωB97M-V's net reactions are 28 kJ/mol (109%) too favourable for the four in which HF replaces a borate's OH, and 6 (47%) off on average for the rest.", "smiles": "O=P(O)(O)O + OB(O)O[Si](O)(O)O >> O=P(O)(O)O[Si](O)(O)O + OB(O)O", "free_energy_at_25_C_kJ_per_mol": {"ωB97M-V": -3.1, "PBE0-D3(BJ)": -4.5, "r²SCAN-D4": -2.9, "LC-ωPBE-D3(BJ)": -5.1, "CCSD(T)": -3.8, "ωB97M-V in C-PCM": -3.9}, "energy_without_thermal_terms_by_ωB97M-V_kJ_per_mol": -7.0}, "other_saddles_or_held_points": {"about": "These are the structures' own B3LYP-D4 energies, with no thermal terms, above the reactants' complex. None is on the paths above.", "list": [{"between": ["the products' complex", "an adduct"], "is_a_saddle": true, "energy_kJ_per_mol": 60.6, "changing_bonds_ang": ["O–Si 2.30"]}, {"between": ["the reactants' complex", "an adduct"], "is_a_saddle": true, "energy_kJ_per_mol": 69.7, "changing_bonds_ang": ["Si–O 2.35"]}, {"between": ["the products' complex", "an adduct"], "is_a_saddle": true, "energy_kJ_per_mol": 84.8, "changing_bonds_ang": ["O–Si 2.24", "O–H 1.07", "O–H 1.42"]}, {"between": ["an adduct", "an adduct"], "is_a_saddle": true, "energy_kJ_per_mol": 87.2, "changing_bonds_ang": ["O–H 1.17", "O–H 1.25"]}]}, "starts_in_the_search": 8389, "series": ["Si(OH)₃ bound to a glass's dopant through O, in which what changes is the group that leaves", "Si(OH)₃–OB(OH)₂ with each etchant"], "structures_ang": {"the separate cluster": ["O 2.422 1.452 0.560", "B 1.533 0.458 0.258", "O 1.956 -0.838 0.142", "O 0.203 0.745 0.060", "Si -1.135 -0.137 -0.262", "O -1.400 -1.011 1.094", "O -0.992 -1.056 -1.603", "O -2.360 0.864 -0.652", "H 2.009 2.328 0.617", "H 2.907 -0.954 0.293", "H -2.158 -1.614 1.121", "H -0.351 -1.783 -1.606", "H -2.633 1.546 -0.021"], "the reactants' complex": ["O 3.090 2.884 0.321", "B 2.368 1.731 0.152", "O 2.450 0.808 1.157", "O 1.618 1.559 -0.986", "Si 0.657 0.581 -1.862", "O 1.062 -0.989 -1.695", "O -0.864 0.887 -1.331", "O 0.728 0.982 -3.439", "O -0.390 -0.691 3.276", "P -0.595 -0.867 1.740", "O -1.234 0.496 1.263", "O -1.671 -1.992 1.667", "O 0.653 -1.182 0.973", "O 1.464 1.038 3.781", "O -2.839 -0.658 -2.259", "O -2.190 -2.847 -0.685", "H 3.001 3.495 -0.425", "H 1.861 0.019 1.045", "H 0.953 -1.306 -0.766", "H -1.612 0.360 -1.726", "H 1.526 0.779 -3.951", "H 0.322 0.002 3.524", "H -1.125 0.697 0.285", "H -2.418 -2.090 -1.277", "H 1.905 1.121 2.906", "H 1.102 1.919 3.970", "H -2.816 -0.826 -3.216", "H -3.732 -0.321 -2.081", "H -1.874 -2.341 0.719", "H -1.400 -3.251 -1.078"], "saddle 1": ["O 1.549 -0.258 4.805", "B 0.665 -0.495 3.780", "O -0.650 -0.767 4.065", "O 1.161 -0.448 2.505", "Si 0.530 -0.554 0.961", "O -1.004 -1.005 1.338", "O 1.568 -1.658 0.305", "O 0.745 1.024 0.458", "O -1.352 0.396 -3.241", "P -0.103 -0.038 -2.426", "O 0.778 1.254 -2.181", "O 0.650 -0.953 -3.439", "O -0.394 -0.698 -1.113", "O 2.254 -2.521 -2.199", "O -2.770 2.211 -2.178", "O -1.679 2.518 0.269", "H 1.136 -0.310 5.680", "H -1.154 -0.924 3.243", "H -1.611 -1.110 0.589", "H 2.227 -1.990 0.936", "H 1.292 1.563 1.053", "H -1.931 1.149 -2.822", "H 0.916 1.380 -1.202", "H 1.312 -1.608 -3.002", "H -2.249 2.153 0.964", "H 2.017 -2.272 -1.272", "H -2.384 2.355 -1.271", "H -2.670 3.058 -2.641", "H -0.849 2.000 0.329", "H 2.001 -3.453 -2.290"], "intermediate 1": ["O 1.524 -0.229 4.632", "B 0.624 -0.476 3.613", "O -0.694 -0.713 3.932", "O 1.100 -0.475 2.341", "Si 0.440 -0.577 0.752", "O -1.069 -1.039 1.287", "O 1.574 -1.705 0.255", "O 0.731 1.064 0.429", "O -1.360 0.320 -3.068", "P -0.042 -0.033 -2.352", "O 0.810 1.276 -2.161", "O 0.679 -0.978 -3.339", "O -0.256 -0.666 -0.989", "O 2.295 -2.536 -2.196", "O -2.760 2.135 -2.072", "O -1.636 2.601 0.315", "H 1.112 -0.254 5.508", "H -1.189 -0.889 3.104", "H -1.746 -1.154 0.605", "H 2.188 -1.956 0.961", "H 1.254 1.513 1.111", "H -1.944 1.099 -2.658", "H 0.938 1.449 -1.181", "H 1.367 -1.645 -2.916", "H -2.188 2.283 1.046", "H 2.064 -2.316 -1.253", "H -2.364 2.339 -1.177", "H -2.689 2.956 -2.585", "H -0.811 2.071 0.372", "H 2.047 -3.466 -2.318"], "saddle 2": ["O 2.261 3.132 0.313", "B 1.116 2.703 -0.290", "O 0.405 3.525 -1.125", "O 0.618 1.424 -0.094", "Si 0.993 0.099 1.231", "O 2.565 0.654 1.192", "O -0.192 0.755 2.188", "O 1.330 -1.172 2.371", "O 0.870 -3.303 0.969", "P -0.026 -2.447 -0.001", "O -0.062 -3.004 -1.373", "O -1.420 -2.391 0.724", "O 0.554 -0.992 0.012", "O -3.045 -0.444 0.023", "O -0.490 -1.032 -3.251", "O -1.238 0.877 -1.550", "H 2.672 2.375 0.790", "H 0.821 4.391 -1.243", "H 3.143 0.225 1.840", "H -0.628 1.549 1.846", "H -1.937 0.440 -1.003", "H 1.158 -2.695 1.721", "H 0.955 -1.055 3.255", "H -2.064 -1.676 0.427", "H -3.331 0.063 0.802", "H -3.864 -0.714 -0.424", "H 0.350 -0.837 -3.695", "H -0.294 -1.788 -2.646", "H -0.936 0.183 -2.209", "H -0.283 1.155 -0.798"], "the products' complex": ["O -1.352 0.302 -2.349", "B -0.442 1.178 -2.891", "O -0.135 0.975 -4.212", "O 0.194 2.173 -2.190", "Si 1.868 -0.133 0.437", "O 2.329 0.674 -0.895", "O 3.130 -0.392 1.424", "O 1.225 -1.591 0.146", "O -1.109 1.701 2.628", "P -0.655 1.477 1.157", "O -1.608 0.416 0.475", "O 0.754 0.785 1.266", "O -0.644 2.719 0.353", "O -1.212 -0.511 3.913", "O -1.179 -1.939 1.534", "O 0.048 -2.159 -2.125", "H -1.514 0.407 -1.389", "H 0.500 1.621 -4.555", "H 1.693 1.239 -1.383", "H 3.618 0.361 1.791", "H 0.827 -1.802 -0.756", "H -0.180 2.397 -1.302", "H -1.579 -0.519 0.864", "H -0.503 -1.368 -2.313", "H -1.169 -1.160 3.172", "H -1.139 0.843 3.203", "H -0.295 -2.060 1.118", "H -1.702 -2.725 1.312", "H 0.650 -2.232 -2.882", "H -0.419 -0.675 4.448"]}, "run_times": ["search by a learned potential (OrbMol-v2) plus a model of solvation (30 atoms): 964 s on 32 vCPUs (AMD EPYC).", "convergence of saddles, with the descents to their ends, by B3LYP-D4 in C-PCM water, in PySCF, 7 runs (30 atoms): 471 to 3,275 s each on 16 vCPUs (AMD EPYC, Intel Xeon).", "relaxation of the lowest candidates by B3LYP-D4 in C-PCM water, in PySCF, 3 runs (30 atoms): 525 to 1,028 s each on 16 vCPUs (AMD EPYC).", "vibrations by B3LYP-D4 in C-PCM water, in PySCF, 5 runs (30 atoms): 776 to 1,091 s each on 32 vCPUs (AMD EPYC).", "search by a learned potential (OrbMol-v2) plus a model of solvation, 3 runs (13 to 17 atoms): 172 to 428 s each on 16 vCPUs (AMD EPYC, Intel Xeon).", "relaxation of the lowest candidates by B3LYP-D4 in C-PCM water, in PySCF, 4 runs (7 to 17 atoms): 29 to 276 s each on 4 vCPUs (AMD EPYC).", "vibrations by B3LYP-D4 in C-PCM water, in PySCF, 3 runs (13 to 17 atoms): 165 to 212 s each on 16 vCPUs (AMD EPYC).", "search by a learned potential (OrbMol-v2) plus a model of solvation, 2 runs (7 to 8 atoms): 161 to 184 s each on 4 vCPUs (AMD EPYC).", "vibrations by B3LYP-D4 in C-PCM water, in PySCF, 2 runs (7 to 8 atoms): 50 to 79 s each on 4 vCPUs (AMD EPYC).", "relaxation of the lowest candidates by B3LYP-D4 in C-PCM water, in PySCF (14 atoms): 173 s on 8 vCPUs (Intel Xeon).", "def2-TZVPD single points in PySCF, in four functionals in SMD water, and in ωB97M-V also in C-PCM and a vacuum, 5 runs (30 atoms): 593 to 995 s each on 8 vCPUs (AMD EPYC, Intel Xeon).", "def2-TZVPD single points in PySCF, in four functionals in SMD water, and in ωB97M-V also in C-PCM and a vacuum, 5 runs (7 to 17 atoms): 52 to 249 s each on 4 vCPUs (AMD EPYC)."]}